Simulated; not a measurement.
{"formula": "Ca3La4O9", "space_group": "R3", "property": "Seebeck coefficient against doping and temperature", "of": {"carriers": "holes"}, "method": {"name": "Boltzmann equation at a constant relaxation time, on r²SCAN's bands with spin–orbit coupling", "program": "The DFT code and BoltzTraP2 26.3.1", "known_error": "In our only tests with gaps over 1 eV in r²SCAN, on three oxides and TiCoSb, whose gaps reach 2.2 eV, it fell short of all 14 measured coefficients, typically by a third. Our checks add no k-points between the lines that a note describes, so a value can occasionally be off by several times what they show, above all where many bands cross near an edge, as in a supercell."}, "notes": ["Each mass is that of one parabolic band with as many holes and the same conductivity or Seebeck coefficient.", "The values without an axis are for grains of all orientations side by side.", "While one sign of carrier conducts, the coefficient depends on how the relaxation time changes with energy, and not on its length. The second set of values has scattering in proportion to the density of states, which in doped crystals missed measurements by more, nearly always falling short, and sometimes had the wrong sign.", "Doping only moves the Fermi level in the static crystal's bands, which is crude at 10²¹ per cm³. Phonon drag and polarons are left out, and whether the crystal can be so doped or so heated isn't calculated.", "The remaining notes are on the crystal's structure and ground state.", "The gap in r²SCAN is typically 20 to 30% too narrow, by our tests."], "caution": "Some of these results are doubtful; see the notes after them.", "values": {"net_doping_per_cm3": [1e+18, 1e+19, 1e+20, 1e+21], "seebeck_coefficient_microvolt_per_K": {"300 K": [697, 499, 305, 128], "600 K": [771, 573, 375, 179], "900 K": [808, 610, 411, 214]}, "seebeck_coefficient_with_scattering_by_density_of_states_microvolt_per_K": {"300 K": [614, 416, 222, 60], "600 K": [715, 516, 319, 132], "900 K": [769, 571, 373, 180]}, "seebeck_coefficient_by_axis_microvolt_per_K": {"a": {"300 K": [684, 486, 290, 111], "600 K": [758, 560, 362, 166], "900 K": [798, 599, 401, 204]}, "c": {"300 K": [751, 554, 360, 174], "600 K": [805, 606, 408, 206], "900 K": [830, 631, 432, 232]}}, "conductivity_over_relaxation_time_1e18_per_ohm_m_s": {"300 K": [0.0067, 0.067, 0.66, 5.6], "600 K": [0.0042, 0.042, 0.42, 3.7], "900 K": [0.003, 0.03, 0.3, 2.7]}, "conductivity_over_relaxation_time_by_axis_1e18_per_ohm_m_s": {"a": {"300 K": [0.0081, 0.081, 0.79, 6.1], "600 K": [0.0045, 0.045, 0.44, 3.8], "900 K": [0.003, 0.03, 0.3, 2.7]}, "c": {"300 K": [0.0041, 0.041, 0.41, 4.6], "600 K": [0.0037, 0.037, 0.37, 3.5], "900 K": [0.003, 0.03, 0.29, 2.8]}}, "fermi_level_below_the_valence_band_top_eV": {"300 K": [-0.14, -0.08, -0.02, 0.06], "600 K": [-0.36, -0.24, -0.12, 0.01], "900 K": [-0.59, -0.41, -0.23, -0.04]}, "conductivity_mass_in_electron_masses": {"300 K": [4.2, 4.2, 4.3, 5.0], "600 K": [6.6, 6.6, 6.7, 7.7], "900 K": [9.4, 9.4, 9.5, 10]}, "seebeck_mass_in_electron_masses": {"300 K": [4.9, 4.9, 4.9, 4.9], "600 K": [4.3, 4.3, 4.3, 4.0], "900 K": [3.8, 3.8, 3.8, 3.6]}, "highest_power_factor_over_relaxation_time_1e10_W_per_m_K2_s": {"300 K": 9.9, "600 K": 12, "900 K": 12}, "doping_at_that_power_factor_per_cm3": {"300 K": 6e+20, "600 K": 9e+20, "900 K": 1e+21}, "seebeck_coefficient_at_that_power_factor_microvolt_per_K": {"300 K": 165, "600 K": 192, "900 K": 214}, "gap_of_these_bands_eV": 3.82}, "structure": {"cell": {"a": 6.029, "c": 26.612}, "sites": [["Ca", "3a", 0, 0, 0], ["Ca", "3a", 0, 0, 0.1808], ["Ca", "3a", 0, 0, 0.5635], ["La", "3a", 0, 0, 0.3064], ["La", "3a", 0, 0, 0.4365], ["La", "3a", 0, 0, 0.7376], ["La", "3a", 0, 0, 0.8722], ["O", "9b", 0.0229, 0.6668, 0.036], ["O", "9b", 0.0269, 0.3381, 0.9225], ["O", "9b", 0.0233, 0.6948, 0.4857]], "relaxed_in": "r²SCAN", "starting_structure": "a guess, made by putting other elements into a known structure and scaling its cell"}, "ground_state": {"method": "r²SCAN", "program": "dft", "energy_above_hull_meV_per_atom": 186, "magnetic_order": "none"}, "notes_on_the_results": {"notes": ["The bands have a gap of 3.82 eV, against a gap of 3.85 eV without spin–orbit coupling. r²SCAN puts empty f bands too low and filled ones too high, so these results would be unreliable if the narrow f bands of La lay near a band edge, which this calculation doesn't tell.", "Within 0.3 eV of their top, the valence bands have maxima at Γ (one valley), at the zone-boundary point k = (0, 0.5, 1) (3 valleys, 0.05 eV lower), at Γ (one valley, 0.13 eV lower) and at Γ (one valley, 0.25 eV lower). Here k is in the reciprocal axes of the conventional cell. Valleys with a barrier of under 15 meV between them count as one. Where two bands cross, the interpolation can make the crossing look like a valley.", "The sums count the calculated bands' states within 1.2 eV of the band edges, with BoltzTraP2's limit on the Fermi function's argument (fd._FD_XMAX) set to 60. For the second set, our script finds the mean squared velocity at each energy in bins of 0.005 meV, on up to eight randomly shifted k-meshes.", "BoltzTraP2 interpolated the bands from 217 k-points that symmetry leaves distinct, and misses further points near the edges by about 1 meV. The crystal's lattice planes lie up to 8.9 Å apart, so each k-point near a band edge was put on a line of 16 across the zone, at right angles to those planes. As a check, the sums were repeated with lines of half as many, and with a Fourier series that is smoother from one line to the next, each time with other random shifts. That changes the given tables of Seebeck coefficients and conductivities by 3% or less, with a coefficient's size taken as at least 86 μV/K and at most 500.", "The highest power factor is sought among the dopings of 10¹⁷ to 10²¹ per cm³ that give the coefficient the carriers' own sign, and leave the Fermi level within 0.5 eV of the gap. At 900 K it is still rising at one of those limits.", "The remaining notes are on the crystal's structure and ground state.", "The crystal's relaxation moved far from the starting structure."]}, "run_times": {"this_property": ["r²SCAN+SOC single point with band energies, 2 runs (16 atoms, 32 k-points): 35 s (bands at 35 k-points) and 43 s (bands at 41 k-points) on 16 vCPUs (AMD EPYC).", "r²SCAN+SOC single point with band energies (16 atoms, 32 k-points, bands at 167 k-points): 2.3 min on 16 vCPUs (Intel Xeon).", "BoltzTraP2, band interpolation and Boltzmann transport, 3 runs (16 atoms, 36 bands): from 35 s (217 irreducible k-points) to 42 s (109 irreducible k-points) on 4 vCPUs (AMD EPYC), summing to 2.0 min.", "BoltzTraP2, band interpolation and search for valleys (16 atoms, 36 bands, 56 irreducible k-points): 3 s on 4 vCPUs (AMD EPYC).", "Together these used 65 vCPU-minutes."]}}